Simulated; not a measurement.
{"formula": "Li4RuSbO6", "space_group": "C2", "property": "Bader charges", "method": {"name": "r²SCAN, with Bader's analysis of the density", "program": "our DFT code", "known_error": "In our tests on over 100 crystals, our DFT code's and VASP's mean charges of an element differed by 0.01 e in the median, and by about 0.3 e at most, in perchlorates, where our DFT code's match a calculation with all the electrons."}, "notes": ["Sites are numbered by element in the order of the structure's list, and are given only where an element's atoms differ by 0.05 e or more.", "A Bader charge is not an oxidation state: in a salt it's usually smaller, and in an alloy it also counts how the atoms share the space.", "Our own script averages the atoms' charges, and gives any maximum of the density on a bond between two like atoms of a non-metal or metalloid to those atoms.", "The values leave out spin–orbit coupling.", "The remaining notes are on the crystal's structure and ground state.", "The magnetic orders were compared without spin–orbit coupling, which is strong on Ru, and can change which is lowest.", "r²SCAN can choose the wrong magnetic order, or give one to a crystal that really has none."], "caution": "The crystal's structure or ground state is in some doubt; see the notes after the results.", "structure": {"cell": {"a": 5.25, "b": 8.98, "c": 5.124, "beta": 110.16}, "sites": [["Li", "2a", 0, 0, 0], ["Li", "2a", 0, 0.3185, 0], ["Li", "2a", 0, 0.6849, 0], ["Li", "2b", 0, 0.1678, 0.5], ["Ru", "2b", 0, 0.8356, 0.5], ["Sb", "2b", 0, 0.4986, 0.5], ["O", "4c", 0.2299, 0.6612, 0.7344], ["O", "4c", 0.2422, 0.3431, 0.7372], ["O", "4c", 0.2431, 0.4914, 0.2719]], "relaxed_in": "r²SCAN", "starting_structure": "a calculated one from the Open Quantum Materials Database"}, "values": {"mean_charges_e": {"Li": 0.91, "Ru": 1.45, "Sb": 2.95, "O": -1.34}, "charges_of_unlike_sites_e": {"O1": -1.36, "O2": -1.35, "O3": -1.29}, "mean_basin_volumes_Å3": {"Li": 3.0, "Ru": 11.9, "Sb": 8.9, "O": 13.4}}, "ground_state": {"method": "r²SCAN", "program": "our DFT code", "energy_above_hull_meV_per_atom": 28, "magnetic_order": "antiferromagnetic"}, "notes_on_the_results": {"notes": ["The remaining notes are on the crystal's structure and ground state.", "Without a U, the gap in r²SCAN of a compound with moments on an open d shell can be several times too narrow."]}, "run_times": {"this_property": ["Our DFT code, r²SCAN single point with Bader charges (24 atoms, 196 k-points, spin-polarised): 75 s on 16 vCPUs (Intel Xeon)."]}}